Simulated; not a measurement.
{"formula": "Cm3CoAl3Ge2", "space_group": "P-62m", "property": "orbital make-up of the electronic states", "method": {"name": "r²SCAN, with Löwdin's projections of the states", "program": "our DFT code", "known_error": "In our tests on 61 crystals, our DFT code and VASP agreed within 0.05 eV on a centre and 1 point on a share nine times in ten, but another choice of orbitals often changes a share by 10 to 60% of itself, and typically moves a centre by 0.1 eV, or by 0.3 for an early metal's d and 0.7 for a metal's p."}, "notes": ["Our DFT code projects the states on free atoms' orbitals, made orthogonal by Löwdin's method, and our own script averages over energy, so counts and shares are approximate.", "A shell's centre is the mean energy of the middle 80% of its filled states, over all its element's atoms, and its marks are the means around their 10% and 90% points. Its count includes its share of the bonds, so a formally empty shell has one too.", "Energies are from the Fermi level, and states are counted down to −12 eV, or −17 for Cm 6d, Al 3p, Ge 4s and Ge 4p. A shell may have gaps between its marks, so its centre is a mean and needn't be a level. Weight in a distant band can pull a mark far out, and the centre too.", "In reality the 5f states of Cm are much changed by spin–orbit coupling and by correlation, which are left out, so their figures are only a rough guide.", "Densities of states are of both spins, and are converged to about 5%, except beside narrow peaks and in dips. Those at the Fermi level are averaged over about 0.1 eV, so beside a steep edge they take in its tail.", "The rest of the states lies in shells that aren't named, such as most elements' outer s, or in no orbital, as between the atoms. Most metals' empty p shells aren't projected on, so their neighbours' counts and shares take in part of that weight.", "The d shell of Cm is wide enough to take in part of the neighbours' states, so its weight in the filled states and at the Fermi level can be too high.", "The remaining notes are on the crystal's structure and ground state.", "Nearly all the compounds of Cm from which the hull is built are copies of like elements' compounds, so a missing competing phase is likelier than usual.", "r²SCAN puts the magnetic metals Cr, Fe and Co too low in energy beside many of their compounds, so one that has been made can seem unstable, most of all where that element is among its competing phases.", "r²SCAN can give a metal moments that are too large, or that the real one lacks, and can choose the wrong order."], "caution": "The crystal's structure or ground state is in some doubt; see the notes after the results.", "values": {"filled_shells": {"Cm 6d": {"electrons_per_atom": 2.4, "centre_eV": -2.88, "lower_mark_eV": -7.6, "upper_mark_eV": -0.8}, "Cm 5f": {"electrons_per_atom": 7.1, "centre_eV": -3.53, "lower_mark_eV": -3.8, "upper_mark_eV": -3.1}, "Co 3d": {"electrons_per_atom": 7.9, "centre_eV": -1.68, "lower_mark_eV": -2.9, "upper_mark_eV": -0.9}, "Al 3p": {"electrons_per_atom": 2.0, "centre_eV": -3.27, "lower_mark_eV": -7.8, "upper_mark_eV": -0.9}, "Ge 4s": {"electrons_per_atom": 1.2, "centre_eV": -8.9, "lower_mark_eV": -10.0, "upper_mark_eV": -5.0}, "Ge 4p": {"electrons_per_atom": 2.8, "centre_eV": -2.8, "lower_mark_eV": -5.5, "upper_mark_eV": -1.2}}, "states_at_the_fermi_level_per_eV_per_atom": 0.33, "mean_states_per_eV_per_atom_in_ranges_from_the_fermi_level": {"−1.5 to 0 eV": 0.57, "−0.3 to 0 eV": 0.23, "0 to 0.3 eV": 0.42, "0 to 1.5 eV": 0.79}, "shares_at_the_fermi_level_percent": {"Cm 6d": 39, "Co 3d": 24, "Al 3p": 16, "Ge 4p": 9, "Cm 5f": 4, "Ge 4s": 1, "the rest": 7}, "states_at_the_fermi_level_per_eV_per_atom_of_its_element": {"Cm 6d": 0.39, "Cm 5f": 0.035, "Co 3d": 0.71, "Al 3p": 0.16, "Ge 4s": 0.018, "Ge 4p": 0.13}}, "structure": {"cell": {"a": 7.001, "c": 4.217}, "sites": [["Cm", "3f", 0.4024, 0, 0], ["Co", "1a", 0, 0, 0], ["Al", "3g", 0.7765, 0, 0.5], ["Ge", "2d", "1/3", "2/3", 0.5]], "relaxed_in": "r²SCAN", "starting_structure": "a calculated one, made by putting other elements into a structure from the Materials Project or the Crystallography Open Database, with its cell estimated from like compounds, by learned potentials and a fit to DFT's volumes"}, "ground_state": {"method": "r²SCAN", "program": "our DFT code", "energy_above_hull_meV_per_atom": 11, "magnetic_order": "ferromagnetic", "kind_of_order_is_decided_in_this_method": false}, "notes_on_the_results": {"notes": ["Within 1.5 eV of the Fermi level the density of states, per eV and atom and averaged over about 0.1 eV, is highest (2.50) at the upper end of that range. Within 1.5 eV of the Fermi level it is lowest (0.20) at −0.25 eV.", "The remaining notes are on the crystal's structure and ground state.", "The magnetic order is undecided, since the lowest states are too close to rank with confidence."]}, "run_times": {"this_property": ["Our DFT code, r²SCAN single point with density of states (9 atoms, 324 k-points, 1,936-point k-mesh for the density of states, spin-polarised): 1.8 min on 16 vCPUs (Intel Xeon)."]}}